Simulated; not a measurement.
{"formula": "Ni2RhAu", "space_group": "P4/mmm", "property": "magnetocrystalline anisotropy and orbital moments", "method": {"name": "r²SCAN with spin–orbit coupling, in the projected form, by second variation, summed by tetrahedra", "program": "dft", "known_error": "On 20 ferromagnetic metals in our tests, given their measured structures and orders, it had the measured easy direction for 16 and the anisotropy constant within a factor of two for 10, but another order can reverse its sign. r²SCAN has no unique form for spins that can tilt. On 60 random magnets with small cells, in the DFT code but with smearing, older PAW data and coarser k-meshes, the spin–orbit part in its multicollinear form, which we trust less, differed from the projected form's by a median of 21%, and had the other sign for 6. In the projected form, second variation came within 10% of self-consistent runs for 56 of the 58 of those that had both."}, "notes": ["The anisotropy field is 2K/M, the magnetic hardness is √(K/μ₀M²), and the bound on the energy product is for a coercivity as large as that field.", "With so heavy an element, second variation can be a third off a self-consistent result.", "The anisotropy is for 0 K, and includes the dipolar energy. We haven't tested the orbital moments against measurements.", "The remaining notes are on the crystal's structure and ground state.", "The magnetic orders were compared without spin–orbit coupling, which is strong on Rh, and can change which is lowest.", "r²SCAN can give a metal moments that are too large, or that the real one lacks, and can choose the wrong order."], "caution": "The crystal's structure or ground state is in some doubt; see the notes after the results.", "values": {"anisotropy_constant_MJ_per_m3": 0.71, "anisotropy_energy_meV_per_magnetic_atom": 0.079, "easy_axis": "c", "direction_is_clear_of_the_k_point_error": true, "anisotropy_field_T": 3.2, "magnetic_hardness_parameter": 1.69, "bound_on_the_energy_product_kJ_per_m3": 63, "spin_magnetisation_T": 0.56, "orbital_moments_μB": {"spins along c": {"Ni": 0.057, "Rh": 0.077}, "spins along a": {"Ni": 0.048, "Rh": 0.075}}}, "structure": {"cell": {"a": 2.711, "c": 7.216}, "sites": [["Ni", "2g", 0, 0, 0.2349], ["Rh", "1c", 0.5, 0.5, 0], ["Au", "1d", 0.5, 0.5, 0.5]], "relaxed_in": "r²SCAN", "starting_structure": "a calculated one from the Alexandria database"}, "ground_state": {"method": "r²SCAN", "program": "dft", "energy_above_hull_meV_per_atom": 74, "magnetic_order": "ferromagnetic", "kind_of_order_is_decided_in_this_method": false}, "notes_on_the_results": {"notes": ["Spin–orbit coupling is added to the collinear state by second variation. In r²SCAN the spin moments within atomic spheres are Ni 0.88, Rh 0.96 μB. The magnetic atoms are taken to be those of Ni and Rh.", "The easy axis is c. Spins at right angles to it, along a, cost 0.079 meV per magnetic atom more, so K = 0.71 MJ/m³, to within about 0.11 from the k-points and how they are summed.", "In meV per magnetic atom, the energy along a less that along c is made of +0.067 from spin–orbit coupling in second variation with smearing, +0.016 from removing the smearing and −0.004 from the dipolar fields between the atoms (without a sample's shape). Half the change in each element's spin–orbit energy is Ni −0.042, Rh +0.130, Au −0.036. That splits what two elements cause together equally between them, and would add up to the first part if second order were exact.", "Orbital moments are means over a site's atoms, projected on orthogonalised (Löwdin) atomic orbitals, in second variation, and positive where parallel to the atom's spin.", "The dipolar part is summed over the spin density of the run without spin–orbit coupling. It leaves out each atom's field on itself, taking an atom to be all the points that lie nearest to it.", "In its projected form, r²SCAN sees the spin density only along the direction that is being tested, so a tilt of the spins away from that direction has no exchange field.", "The finest k-mesh has 26,460 points. The directions' energies are summed on it by tetrahedra, which have no smearing but converge more slowly with the k-mesh. The density, the spin and orbital moments and the elements' shares have a Gaussian smearing of 0.1 eV. The PAW data and the cutoff, of 528 eV, are the defaults of the DFT code.", "The remaining notes are on the crystal's structure and ground state.", "The magnetic order is undecided, since the lowest states are too close to rank with confidence."]}, "run_times": {"this_property": ["r²SCAN single point (4 atoms, 980 k-points, spin-polarised): 15 s on 4 vCPUs (Intel Xeon).", "NumPy and SciPy, dipolar sum over the spin density: 1 s on 4 vCPUs (Intel Xeon).", "r²SCAN single point with force-theorem magnetic anisotropy, continued from the converged state, 2 runs (4 atoms, 980 k-points, spin-polarised): 1.9 min (7,840-point k-mesh for the non-self-consistent bands) and 3.3 min (26,460-point k-mesh for the non-self-consistent bands) on 4 vCPUs (Intel Xeon).", "Together these used 22 vCPU-minutes."]}}